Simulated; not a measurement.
{"formula": "BaWO4", "space_group": "I4_1/a", "property": "point defect", "of": {"defect": "F on O's site"}, "method": {"name": "HSE06 supercell at one k-point, with the atoms held where r²SCAN left them after a search in PBEsol, and corrected for its size", "program": "VASP 6.6.1, with our DFT code for the band gap and the permittivities, and pydefect 0.10.1 for the correction", "known_error": "Twenty donors' levels were 0.13 eV from measured ones on average, but the eight deeper than 0.1 eV were 0.3 off and the worst 1.2."}, "notes": ["Charges from +1 to −1 were calculated, in a supercell of 60 atoms whose images lie 10.9 Å apart. There, at one mean-value k-point, away from Γ, VASP relaxed nine defect structures with PBEsol, and then, with r²SCAN, the best at each charge that the defect held. A relaxation stops, often at its first step in the second functional, once it is predicted to gain under 4 meV more in the first or 8 meV in the second, and that gain is counted. One that runs out of steps may have up to 50 meV left. The size correction (after Kumagai and Oba) uses a static permittivity of 7.6 to 9.2 by axis.", "Only the nearest neighbours are listed, so longer bonds may be left out.", "In such a compound of W, HSE06's gap may be too wide as well as too narrow, and the levels' depths err with it.", "The remaining notes are on the crystal's structure and ground state.", "In a wide-gap oxide of Ti, V, Nb, Ta, Mo or W, the gap in r²SCAN is typically 0 to 15% below the measured edge of absorption, by our tests."], "caution": "Some of these results are doubtful; see the notes after them.", "values": {"host_band_gap_eV": 6.32, "stable_charges": [1, 0, -1], "transition_levels": [{"charges": "+1/0", "above_valence_band_eV": 4.23, "below_conduction_band_eV": 2.09}, {"charges": "0/-1", "above_valence_band_eV": 5.11, "below_conduction_band_eV": 1.21}]}, "structure": {"origin_choice": 2, "cell": {"a": 5.643, "c": 12.684}, "sites": [["Ba", "4a", 0, 0.25, 0.125], ["W", "4b", 0, 0.25, 0.625], ["O", "16f", 0.125, 0.0196, 0.7036]], "relaxed_in": "r²SCAN", "starting_structure": "a calculated one from the Materials Project"}, "ground_state": {"method": "r²SCAN", "program": "our DFT code", "energy_above_hull_meV_per_atom": 0, "magnetic_order": "none"}, "notes_on_the_results": {"notes": ["VASP then ran HSE06 on three of the defect's structures and on the perfect cell, with the atoms held. Those are the states that were stable in r²SCAN or might become so, and the hybrid hasn't tested any other charge. The valence-band top is the perfect cell's highest level, moved by r²SCAN's step from its k-point to the true top, and the gap of 6.3 eV is HSE06's by our DFT code. These values leave out spin–orbit coupling, which narrows the ground state's gap by 0.05 eV.", "As the Fermi level rises through the gap, the defect's charge goes from +1 to 0, then −1. (+1/0) lies 4.23 eV above the valence-band top and 2.09 eV below the conduction-band bottom. (0/−1) lies 5.11 eV above the valence-band top and 1.21 eV below the conduction-band bottom.", "Counting from the valence-band top, the study from r²SCAN's energies, in the same gap, has (+1/0) at 4.26 eV; (0/−1) at 4.98 eV.", "At a charge of +1, it has 1 W at 1.93 Å and 2 Ba at 2.74 to 2.78 Å, where O had 1 W at 1.78 Å and 2 Ba at 2.75 to 2.79 Å. At a charge of 0, with one unpaired electron and 84% of the atoms' spin on one W, it has 1 W at 2.02 Å and 2 Ba at 2.66 to 2.78 Å, where O had 1 W at 1.78 Å and 2 Ba at 2.75 to 2.79 Å, and lies 0.5 Å off the site. At a charge of −1, it has 1 W at 2.11 Å and 3 Ba at 2.68 to 3.06 Å, where O had 1 W at 1.78 Å and 2 Ba at 2.75 to 2.79 Å, and lies 0.9 Å off the site, and 2 O atoms have moved 0.8 to 1.0 Å off their sites.", "At a charge of +1, HSE06 leaves a force of 0.8 eV/Å, net of any in the perfect cell, on an atom, so that state might gain up to some tenths of an eV by relaxing."]}, "run_times": {"this_property": ["Our DFT code, r²SCAN single point (12 atoms, 4×4×4 k-mesh): 6 s on 4 vCPUs (AMD EPYC).", "Our DFT code, HSE06 single point with band energies (12 atoms, 32 k-points, bands at 3 k-points): 44 s on 16 vCPUs (AMD EPYC).", "Our DFT code, r²SCAN single point with band energies (12 atoms, 5×5×5 k-mesh, bands at 4 k-points): 7 s on 4 vCPUs (AMD EPYC).", "Our DFT code, r²SCAN DFPT Γ-point phonons, permittivity and Born charges with their ground state (12 atoms, 4×4×4 k-mesh, further k-points of its own for the field's response): 21 s on 16 vCPUs (AMD EPYC).", "pydefect, finite-size charge corrections, 10 runs: 2 to 3 s each on 4 vCPUs (AMD EPYC), summing to 27 s.", "Its runs, timed or not, include those on the perfect crystal, and the semilocal search for the defect's structures."]}}